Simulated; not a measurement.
{"formula": "Na2Mn(SO4)2", "space_group": "C2/c", "property": "Bader charges", "method": {"name": "r²SCAN+U (U = 1.7 eV on Mn), with Bader's analysis of the density", "program": "our DFT code", "known_error": "In our tests on over 100 crystals, our DFT code's and VASP's mean charges of an element differed by 0.01 e in the median, and by about 0.3 e at most, in perchlorates, where our DFT code's match a calculation with all the electrons."}, "notes": ["A Bader charge is not an oxidation state: in a salt it's usually smaller, and in an alloy it also counts how the atoms share the space.", "Our own script averages the atoms' charges, and gives any maximum of the density on a bond between two like atoms of a non-metal or metalloid to those atoms.", "The remaining notes are on the crystal's structure and ground state.", "In our tests on oxides of divalent Mn or Ni, the gap in r²SCAN with a U was mostly too narrow, by up to 1.8 eV.", "r²SCAN+U can choose the wrong magnetic order, or give one to a crystal that really has none."], "structure": {"cell": {"a": 10.067, "b": 8.132, "c": 8.676, "beta": 116.68}, "sites": [["Na", "8f", 0.137, 0.0532, 0.4404], ["Mn", "4e", 0, 0.5789, 0.25], ["S", "8f", 0.1901, 0.2865, 0.1872], ["O", "8f", 0.1111, 0.1277, 0.141], ["O", "8f", 0.1464, 0.3949, 0.0357], ["O", "8f", 0.1464, 0.2389, 0.7308], ["O", "8f", 0.1543, 0.369, 0.3173]], "relaxed_in": "r²SCAN+U (U = 1.7 eV on Mn)", "starting_structure": "a measured one from the Crystallography Open Database"}, "values": {"mean_charges_e": {"Na": 0.91, "Mn": 1.65, "S": 4.08, "O": -1.45}, "mean_basin_volumes_Å3": {"Na": 8.7, "Mn": 10.4, "S": 3.4, "O": 15.5}}, "ground_state": {"method": "r²SCAN+U", "program": "our DFT code", "energy_above_hull_meV_per_atom": 1, "magnetic_order": "antiferromagnetic"}, "run_times": {"this_property": ["Our DFT code, r²SCAN+U single point with Bader charges (52 atoms, 72 k-points, spin-polarised): 2.2 min on 16 vCPUs (AMD EPYC)."]}}